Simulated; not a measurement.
{"property": "segregation of a dopant, solute or vacancy to a planar fault", "host": "Ag", "host_structure": "fcc", "fault": "coherent twin boundary on (1 1 1)", "guest": "Cd on a site of Ag", "series": ["Guests on sites of Ag at the coherent twin boundary on (1 1 1) in fcc Ag"], "definition": "A segregation energy is that of the cell with the guest at a site, less that with it at the reference, 7.1 Å from the fault's middle. A negative one means that the fault binds the guest.", "method": "r²SCAN in VASP 6.6.1, with plane waves and PAW, in a fixed periodic cell of 168 sites, in which the faults lie 17 Å apart and the guest 10.1 Å from its images. The learned potential PET-MAD, which knows no charge, relaxed 12 starts, with the guest or its neighbours pushed off each site. r²SCAN relaxed every atom, from each ideal site, with no shake to break a start's symmetry. It took the PAW files Ag and Cd, and our own optimiser moved the atoms. Any Bader charges are critic2's, on VASP's grid, and any moments are within the PAW spheres. The plane waves had a cutoff of 350 eV, with Gaussian smearing of 0.2 eV, and energies are taken to zero width. It was relaxed on 4×4×1 k-points, and its energy is on 6×6×2. Each final structure was run with and without spin, on the coarser mesh, and the lower state kept. PBEsol and RPBE repeated the main sites as single points on r²SCAN's structures, at 350 and 350 eV. The structures were scaled by 0.987 for PBEsol and 1.026 for RPBE, which brings the pure host to that functional's own volume. There is no spin–orbit coupling, and no vibration or temperature. Neighbours are listed out to 3.54 Å, or to 1.22 times the nearest one's distance if that is more. The clean fault's and the perfect crystal's values are from smaller cells, with their own meshes and cutoffs.", "known_errors": "No segregation energy has been checked directly. The changes that they imply in an intrinsic fault's energy missed their check against four measured alloys of Cu and Ag, with 5 to 10% of solute: all fell, as measured, but the median error was 75% (8 mJ/m²), and the three of Cu fell too far. Wider or longer cells, or denser k-meshes, moved the energies of ten substitutional solutes in nonmagnetic elemental metals by 0.005 eV (5%) on average, and at most by 0.02. Larger cells weren't tried in compounds. A search with three times the starts and no symmetry changed one of 13 cases drawn at random, none of them an interstitial, by over 0.01 eV. That was Ni in TiN, by 0.06, which can leave its site in several directions. A metal's expansion is an estimate, corrected by the finer mesh's stress and a guessed stiffness, and can differ by 0.05 Å from its relaxed structure's. Any checks and tests that are quoted were made in another program, our DFT code, on like cells. On six nonmagnetic solutes in metals, the two programs' segregation energies differed on average by 0.005 eV (6%) in r²SCAN, and 0.006 (9%) in PBEsol and RPBE.", "segregation_energy_on_the_site_nearest_the_fault's_middle_eV": {"r2SCAN": -0.011, "PBEsol": -0.016, "RPBE": -0.009}, "agreement": "A method is within 0.01 of zero, so the sign is unsure. They span 0.007, or 58% of their mean size.", "sites": [{"height_ang": 0.0, "segregation_energy_eV": {"r2SCAN": -0.011, "PBEsol": -0.016, "RPBE": -0.009}, "r2SCAN": {"without_the_guest": {"stacking": "hexagonal", "neighbours_ang": "6 Ag at 2.904, 6 Ag at 2.909"}, "neighbours_ang": "6 Ag at 2.919, 6 Ag at 2.927", "move_off_the_site_ang": 0.0, "bader_charge_e": 0.3, "segregation_on_the_coarser_mesh_eV": -0.007}}, {"height_ang": -2.38, "segregation_energy_eV": {"r2SCAN": -0.003, "PBEsol": -0.007, "RPBE": -0.003}, "r2SCAN": {"without_the_guest": {"stacking": "cubic", "neighbours_ang": "9 Ag at 2.904, 3 Ag at 2.909"}, "neighbours_ang": "6 Ag at 2.918, 6 Ag at 2.926", "move_off_the_site_ang": 0.0, "bader_charge_e": 0.3, "segregation_on_the_coarser_mesh_eV": -0.002}}, {"height_ang": -4.75, "segregation_energy_eV": {"r2SCAN": -0.001}, "r2SCAN": {"without_the_guest": {"stacking": "cubic", "neighbours_ang": "12 Ag at 2.905"}, "neighbours_ang": "6 Ag at 2.917, 6 Ag at 2.923", "move_off_the_site_ang": 0.0, "bader_charge_e": 0.3, "segregation_on_the_coarser_mesh_eV": 0.001}}, {"height_ang": -7.12, "role": "the reference", "stands_at_eV": 0.0, "r2SCAN": {"without_the_guest": {"stacking": "cubic", "neighbours_ang": "12 Ag at 2.905"}, "neighbours_ang": "6 Ag at 2.918, 6 Ag at 2.924", "move_off_the_site_ang": 0.0, "bader_charge_e": 0.3}}], "clean_fault_r2SCAN": {"energy_mJ_per_m2": 9.3, "expansion_along_the_normal_ang": 0.01, "volume_for_each_site_ang3": 17.33}, "perfect_crystal_r2SCAN": {"space_group": "Fm-3m (225)", "unstrained_cell_to_which_the_indices_refer": {"a_ang": 4.106, "b_ang": 4.106, "c_ang": 4.106, "alpha": 90.0, "beta": 90.0, "gamma": 90.0}, "bulk_modulus_at_fixed_shape_and_sites_GPa": 103}, "structures_r2SCAN": {"about": "The atoms are those nearest the guest, in Å from it, with z along the fault's normal.", "cell_ang": [[8.711, -5.029, 0.0], [0.0, 10.058, 0.0], [0.0, 0.0, 33.229]], "at_a_height_of_0.0_ang": ["Cd 0.000 0.000 0.000", "Ag 1.461 2.527 0.000", "Ag 2.919 0.002 0.000", "Ag -1.458 -2.529 0.000", "Ag 1.458 -2.529 0.000", "Ag -2.919 0.002 0.000", "Ag -1.461 2.527 0.000", "Ag 1.460 0.843 -2.392", "Ag 1.460 0.843 2.392", "Ag 0.000 -1.686 -2.392", "Ag 0.000 -1.686 2.392", "Ag -1.460 0.843 -2.392", "Ag -1.460 0.843 2.392", "Ag -2.903 -1.676 -2.381", "Ag -2.903 -1.676 2.381", "Ag 2.903 -1.676 -2.381", "Ag 2.903 -1.676 2.381", "Ag 0.000 3.353 -2.381", "Ag 0.000 3.353 2.381", "Ag -4.355 -2.514 0.000", "Ag 0.000 5.028 0.000", "Ag 4.355 -2.514 0.000", "Ag 1.452 -4.195 -2.381", "Ag 1.452 -4.195 2.381", "Ag -2.907 3.355 -2.381", "Ag -2.907 3.355 2.381", "Ag -1.452 -0.838 -4.757", "Ag -1.452 -0.838 4.757", "Ag 1.452 -0.838 -4.757", "Ag 1.452 -0.838 4.757"], "at_the_reference": ["Cd 0.000 0.000 0.000", "Ag 1.459 2.527 0.000", "Ag 2.918 0.000 0.000", "Ag -1.459 -2.527 0.000", "Ag 1.459 -2.527 0.000", "Ag -2.918 0.000 0.000", "Ag -1.459 2.527 0.000", "Ag 1.459 0.843 -2.389", "Ag -1.459 -0.843 2.389", "Ag 1.459 -0.843 2.389", "Ag 0.000 -1.685 -2.389", "Ag 0.000 1.685 2.389", "Ag -1.459 0.843 -2.389", "Ag 2.903 1.676 2.378", "Ag -2.903 -1.676 -2.378", "Ag 0.000 -3.352 2.378", "Ag 2.903 -1.676 -2.378", "Ag -2.903 1.676 2.378", "Ag 0.000 3.352 -2.378", "Ag -4.355 -2.515 0.000", "Ag 0.000 5.029 0.000", "Ag 4.355 -2.515 0.000", "Ag 2.907 -3.354 2.377", "Ag 1.451 -4.194 -2.377", "Ag -1.451 4.194 2.377", "Ag -2.907 3.354 -2.377", "Ag 1.451 0.838 4.754", "Ag 0.000 -1.676 4.754", "Ag -1.451 0.838 4.754", "Ag -1.452 -0.838 -4.755"]}, "run_times": ["r²SCAN relaxation of the perfect crystal, in VASP (1 atoms): 360 s on 16 vCPUs (AMD EPYC).", "r²SCAN relaxation of a fault, with single points of it and of the perfect crystal, in VASP (14 atoms): 1,988 s on 32 vCPUs (AMD EPYC).", "a search of a guest's sites and forms on the learned potential PET-MAD (168 atoms): 66 s on 16 vCPUs (AMD EPYC).", "r²SCAN runs of the wide cell without a guest, in VASP, 2 runs (168 atoms): 3,903 to 20,328 s each on 32 vCPUs (AMD EPYC, Intel Xeon).", "r²SCAN relaxation and single point of a guest at one site, in VASP, 4 runs (168 atoms): 9,822 to 29,140 s each on 32 vCPUs (AMD EPYC, Intel Xeon).", "PBEsol search for the perfect crystal's volume, in VASP (1 atoms): 79 s on 16 vCPUs (AMD EPYC).", "PBEsol single points on r²SCAN's structures, in VASP, 3 runs (168 atoms): 5,595 to 6,412 s each on 32 vCPUs (AMD EPYC).", "RPBE search for the perfect crystal's volume, in VASP (1 atoms): 108 s on 16 vCPUs (AMD EPYC).", "RPBE single points on r²SCAN's structures, in VASP, 3 runs (168 atoms): 7,684 to 10,158 s each on 32 vCPUs (AMD EPYC)."]}